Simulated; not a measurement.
{"series": "Gases splitting across Mg–O in amorphous MgSiO₃", "what_changes": "the gas", "about": "These values are gathered from the members' own records, and the series may have further members that aren't given here. A pair of members is compared in the methods that have both. The methods disagree on it if two put it in opposite orders, each by more than any stated margin, and it's otherwise too close to tell if one is within that margin. Signs are counted likewise. A percentage is null where the mean size is within the margin. Agreement between methods doesn't show that they're right.", "quantities": [{"quantity": "the lowest top over the free gas, in eV", "methods_and_checks": ["Plane-wave PAW DFT in VASP 6.6.1, at Γ, in periodic amorphous cells with no surface, which a learned potential quenched or annealed and DFT relaxed. The learned potential PET-MAD searched the bonds, and r²SCAN+rVV10 repeated a few. The other methods are single points at its structures. A molecule H–Y splits across a bond M–X, to give M–Y and X–H. It reacts, with no second one to help it, and energies have no zero-point term. A top is a path's highest saddle, and its barrier counts from the lowest minimum found before it, inside the film. A lowest value is among the few bonds that DFT repeated, and a typical one is a mean over about three near the potential's median. Energies over the free gas include the strain of making room in a cell of fixed volume, which a surface would spare, and which can outweigh the bonds' own energies in a dense film or for a large molecule. At a metal, Y usually ends among several cations, of which M is only one and needn't be the nearest, so a film's different bonds can give much the same products. In a silicate X may have no second Si, so that the reaction there cuts no bridge between two Si. These reactions missed our thin check against measurements: the lowest energies of reaction were about 1.1 eV (530%) too low, the measured ones lay between our lowest and typical ones, and one of three orders was wrong. In small molecules all four functionals put such tops about 0.2 eV (15%) under CCSD(T)'s, so their agreement doesn't bound the error. A typical value is also unsure by about 0.2 eV (11 to 27%), from the choice of bonds. In films with a metal, a harder search moved values by up to 0.4 eV (about half their size), and a large molecule's typical ones by far more."], "agreement": {"margin": 0.1, "all methods": {"on_each_pair's_order": {"agree": 3, "disagree": 0}}, "r²SCAN against r²SCAN+rVV10": {"on_each_pair's_order": {"agree": 3, "disagree": 0}, "mean_difference": 0.217, "mean_absolute_difference_as_percent_of_the_mean_size": 31.0}, "rev-vdW-DF2 against r²SCAN+rVV10": {"on_each_pair's_order": {"agree": 3, "disagree": 0}, "mean_difference": 0.0667, "mean_absolute_difference_as_percent_of_the_mean_size": 9.5}, "PBE0-D3(BJ) against r²SCAN+rVV10": {"on_each_pair's_order": {"agree": 3, "disagree": 0}, "mean_difference": -0.01, "mean_absolute_difference_as_percent_of_the_mean_size": 12.9}}}, {"quantity": "the barrier at the bond with the lowest top, in eV", "methods_and_checks": ["Plane-wave PAW DFT in VASP 6.6.1, at Γ, in periodic amorphous cells with no surface, which a learned potential quenched or annealed and DFT relaxed. The learned potential PET-MAD searched the bonds, and r²SCAN+rVV10 repeated a few. The other methods are single points at its structures. A molecule H–Y splits across a bond M–X, to give M–Y and X–H. It reacts, with no second one to help it, and energies have no zero-point term. A top is a path's highest saddle, and its barrier counts from the lowest minimum found before it, inside the film. A lowest value is among the few bonds that DFT repeated, and a typical one is a mean over about three near the potential's median. Energies over the free gas include the strain of making room in a cell of fixed volume, which a surface would spare, and which can outweigh the bonds' own energies in a dense film or for a large molecule. At a metal, Y usually ends among several cations, of which M is only one and needn't be the nearest, so a film's different bonds can give much the same products. In a silicate X may have no second Si, so that the reaction there cuts no bridge between two Si. These reactions missed our thin check against measurements: the lowest energies of reaction were about 1.1 eV (530%) too low, the measured ones lay between our lowest and typical ones, and one of three orders was wrong. In small molecules all four functionals put such tops about 0.2 eV (15%) under CCSD(T)'s, so their agreement doesn't bound the error. A typical value is also unsure by about 0.2 eV (11 to 27%), from the choice of bonds. In films with a metal, a harder search moved values by up to 0.4 eV (about half their size), and a large molecule's typical ones by far more."], "agreement": {"margin": 0.1, "all methods": {"on_each_pair's_order": {"agree": 3, "disagree": 0}}, "r²SCAN against r²SCAN+rVV10": {"on_each_pair's_order": {"agree": 3, "disagree": 0}, "mean_difference": 0.0133, "mean_absolute_difference_as_percent_of_the_mean_size": 1.5}, "rev-vdW-DF2 against r²SCAN+rVV10": {"on_each_pair's_order": {"agree": 3, "disagree": 0}, "mean_difference": -0.0433, "mean_absolute_difference_as_percent_of_the_mean_size": 5.0}, "PBE0-D3(BJ) against r²SCAN+rVV10": {"on_each_pair's_order": {"agree": 3, "disagree": 0}, "mean_difference": -0.0267, "mean_absolute_difference_as_percent_of_the_mean_size": 5.3}}}, {"quantity": "the lowest energy of reaction, in eV"}, {"quantity": "a typical top over the free gas, in eV", "methods_and_checks": ["Plane-wave PAW DFT in VASP 6.6.1, at Γ, in periodic amorphous cells with no surface, which a learned potential quenched or annealed and DFT relaxed. The learned potential PET-MAD searched the bonds, and r²SCAN+rVV10 repeated a few. The other methods are single points at its structures. A molecule H–Y splits across a bond M–X, to give M–Y and X–H. It reacts, with no second one to help it, and energies have no zero-point term. A top is a path's highest saddle, and its barrier counts from the lowest minimum found before it, inside the film. A lowest value is among the few bonds that DFT repeated, and a typical one is a mean over about three near the potential's median. Energies over the free gas include the strain of making room in a cell of fixed volume, which a surface would spare, and which can outweigh the bonds' own energies in a dense film or for a large molecule. At a metal, Y usually ends among several cations, of which M is only one and needn't be the nearest, so a film's different bonds can give much the same products. In a silicate X may have no second Si, so that the reaction there cuts no bridge between two Si. These reactions missed our thin check against measurements: the lowest energies of reaction were about 1.1 eV (530%) too low, the measured ones lay between our lowest and typical ones, and one of three orders was wrong. In small molecules all four functionals put such tops about 0.2 eV (15%) under CCSD(T)'s, so their agreement doesn't bound the error. A typical value is also unsure by about 0.2 eV (11 to 27%), from the choice of bonds. In films with a metal, a harder search moved values by up to 0.4 eV (about half their size), and a large molecule's typical ones by far more."], "agreement": {"margin": 0.1, "all methods": {"on_each_pair's_order": {"agree": 2, "disagree": 0, "too_close_to_tell": 1}}, "r²SCAN against r²SCAN+rVV10": {"on_each_pair's_order": {"agree": 2, "disagree": 0, "too_close_to_tell": 1}, "mean_difference": 0.23, "mean_absolute_difference_as_percent_of_the_mean_size": 13.7}, "rev-vdW-DF2 against r²SCAN+rVV10": {"on_each_pair's_order": {"agree": 2, "disagree": 0, "too_close_to_tell": 1}, "mean_difference": 0.0933, "mean_absolute_difference_as_percent_of_the_mean_size": 5.6}, "PBE0-D3(BJ) against r²SCAN+rVV10": {"on_each_pair's_order": {"agree": 2, "disagree": 0, "too_close_to_tell": 1}, "mean_difference": -0.00667, "mean_absolute_difference_as_percent_of_the_mean_size": 5.6}}}, {"quantity": "a typical energy of reaction, in eV", "methods_and_checks": ["Plane-wave PAW DFT in VASP 6.6.1, at Γ, in periodic amorphous cells with no surface, which a learned potential quenched or annealed and DFT relaxed. The learned potential PET-MAD searched the bonds, and r²SCAN+rVV10 repeated a few. The other methods are single points at its structures. A molecule H–Y splits across a bond M–X, to give M–Y and X–H. It reacts, with no second one to help it, and energies have no zero-point term. A top is a path's highest saddle, and its barrier counts from the lowest minimum found before it, inside the film. A lowest value is among the few bonds that DFT repeated, and a typical one is a mean over about three near the potential's median. Energies over the free gas include the strain of making room in a cell of fixed volume, which a surface would spare, and which can outweigh the bonds' own energies in a dense film or for a large molecule. At a metal, Y usually ends among several cations, of which M is only one and needn't be the nearest, so a film's different bonds can give much the same products. In a silicate X may have no second Si, so that the reaction there cuts no bridge between two Si. These reactions missed our thin check against measurements: the lowest energies of reaction were about 1.1 eV (530%) too low, the measured ones lay between our lowest and typical ones, and one of three orders was wrong. In small molecules all four functionals put such tops about 0.2 eV (15%) under CCSD(T)'s, so their agreement doesn't bound the error. A typical value is also unsure by about 0.2 eV (11 to 27%), from the choice of bonds. In films with a metal, a harder search moved values by up to 0.4 eV (about half their size), and a large molecule's typical ones by far more."]}]}